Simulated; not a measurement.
{"formula": "Ti10GaSb6", "space_group": "P-31m", "property": "Bader charges", "method": {"name": "r²SCAN, with Bader's analysis of the density", "program": "our DFT code", "known_error": "In our tests on over 100 crystals, our DFT code's and VASP's mean charges of an element differed by 0.01 e in the median, and by about 0.3 e at most, in perchlorates, where our DFT code's match a calculation with all the electrons."}, "notes": ["Sites are numbered by element in the order of the structure's list, and are given only where an element's atoms differ by 0.05 e or more.", "A Bader charge is not an oxidation state: in a salt it's usually smaller, and in an alloy it also counts how the atoms share the space.", "Our own script averages the atoms' charges, and gives any maximum of the density on a bond between two like atoms of a non-metal or metalloid to those atoms.", "Electrons between the atoms, as in an electride, count as an atom's unless the density has a maximum there.", "The values leave out spin–orbit coupling."], "structure": {"cell": {"a": 8.091, "c": 5.5}, "sites": [["Ti", "2c", "1/3", "2/3", 0], ["Ti", "2d", "1/3", "2/3", 0.5], ["Ti", "6k", 0.2615, 0, 0.2634], ["Ga", "1a", 0, 0, 0], ["Sb", "6k", 0.3855, 0, 0.7521]], "relaxed_in": "r²SCAN", "starting_structure": "a calculated one from the Alexandria database"}, "values": {"mean_charges_e": {"Ti": 1.08, "Ga": -1.27, "Sb": -1.58}, "charges_of_unlike_sites_e": {"Ti1": 0.98, "Ti2": 0.97, "Ti3": 1.15}, "mean_basin_volumes_Å3": {"Ti": 12.3, "Ga": 21.7, "Sb": 27.9}}, "ground_state": {"method": "r²SCAN", "program": "our DFT code", "energy_above_hull_meV_per_atom": 6, "magnetic_order": "none"}, "run_times": {"this_property": ["Our DFT code, r²SCAN single point with Bader charges (17 atoms, 324 k-points): 20 s on 16 vCPUs (AMD EPYC)."]}}